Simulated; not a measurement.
{"formula": "BAs", "space_group": "F-43m", "property": "relaxed structure and ground state", "method": {"name": "r²SCAN", "program": "VASP 6.6.1", "in_general": "The crystal is relaxed with density functional theory in VASP, a plane-wave PAW code, using r²SCAN, a meta-GGA functional, with spin. DFT starts from a learned potential's guess (PET-MAD or PET-OMat) where that lies near the starting structure, and from the starting structure too where the guess goes far. A few collinear magnetic orders are tried wherever a moment survives, and the relaxation keeps the starting symmetry unless such an order lowers it. All this is at 0 K, for perfectly ordered crystals, without zero-point energy, spin–orbit coupling, a Hubbard U or long-range dispersion forces. VASP gives the energies, forces and stresses, and our own optimiser moves the atoms and the cell, with the stress corrected for the finite cutoff."}, "values": {"volume_Å3_per_atom": 13.71, "density_g_per_cm3": 5.19, "formation_energy_eV_per_atom": -0.099, "cohesive_energy_eV_per_atom": 4.61, "band_gap_eV": 1.36, "least_direct_gap_eV": 3.41, "magnetic_order": "none"}, "structure": {"cell": {"a": 4.786}, "sites": [["B", "4a", 0, 0, 0], ["As", "4c", 0.25, 0.25, 0.25]], "relaxed_in": "r²SCAN", "starting_structure": "a measured one from the Crystallography Open Database", "before_relaxation": {"space_group": "F-43m", "cell": {"a": 4.777}, "sites": [["B", "4a", 0, 0, 0], ["As", "4c", 0.25, 0.25, 0.25]]}}, "measured": ["Measured at an unlisted temperature: a = 4.777 Å (Wyckoff, Crystal Structures, volume 1, 1963; COD 9008833). The relaxed volume is 0.6% larger."], "notes_on_the_results": {"notes": ["Relaxed BAs: space group F-43m, 2 atoms in the primitive cell, 13.71 Å³ per atom, 5.19 g/cm³", "Neighbours: B has 4 As at 2.07 Å. As has 4 B at 2.07 Å.", "Formation energy: −0.099 eV per atom, from α-rhombohedral B (space group R-3m) and black As (space group Cmce, not its usual form).", "Magnetism: no moments survive from a start with parallel spins.", "Band gap (r²SCAN): 1.36 eV, indirect, from Γ to a point near k = (0.78, 0, 0). The least direct gap is 3.41 eV, at Γ. Here k is in the reciprocal axes of the conventional cell."]}, "run_times": {"this_calculation": ["VASP, r²SCAN single point, 2 runs (2 atoms): 10 s (6×6×6 k-mesh, spin-polarised, light settings) and 10 s (9×9×9 k-mesh) on 4 vCPUs (AMD EPYC).", "The learned potential PET-OMat, finite-difference Hessian to precondition DFT's relaxation (2 atoms): 7 s on 4 vCPUs (AMD EPYC).", "VASP, r²SCAN relaxation (2 atoms, 6×6×6 k-mesh, 2 steps): 14 s on 4 vCPUs (AMD EPYC).", "VASP, r²SCAN single point with band energies (2 atoms, 7×7×7 k-mesh, bands at 81 k-points): 19 s on 4 vCPUs (AMD EPYC).", "Together these used 4.0 vCPU-minutes."]}}